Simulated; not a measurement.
{"formula": "Ag2AlCr2S6", "space_group": "C2/m", "property": "band gap", "method": {"name": "HSE06, without phonons or spin–orbit coupling", "program": "dft", "known_error": "In our tests on 44 magnetic insulators of 3d metals, HSE06 missed the measured gap, mostly an edge of absorption, by 0.7 eV on average, and was usually too wide."}, "notes": ["Whether the gap is direct is judged in the zone of the magnetic cell, which is twice as large as the crystal's primitive cell and folds its bands.", "HSE06 can open a false gap in a magnetic chalcogenide, pnictide or intermetallic compound of V, Cr, Fe, Co or Ni that is really a metal, or make a real gap far too wide: in one of our tests three times the measured one.", "The remaining notes are on the crystal's structure and ground state.", "r²SCAN can give a metal moments that are too large, or that the real one lacks, and can choose the wrong order."], "caution": "The crystal's structure or ground state is in some doubt; see the notes after the results.", "values": {"band_gap_eV": 0.32, "gap_type": "indirect", "least_direct_gap_eV": 0.68}, "structure": {"cell": {"a": 6.083, "b": 10.142, "c": 7.535, "beta": 105.76}, "sites": [["Ag", "4g", 0, 0.1671, 0], ["Al", "2c", 0, 0, 0.5], ["Cr", "4h", 0, 0.3496, 0.5], ["S", "4i", 0.3915, 0, 0.6934], ["S", "8j", 0.1083, 0.1694, 0.3251]], "relaxed_in": "r²SCAN", "starting_structure": "a calculated one from the Alexandria database"}, "ground_state": {"method": "r²SCAN", "program": "dft", "energy_above_hull_meV_per_atom": 87, "band_gap_eV": 0.0, "magnetic_order": "antiferromagnetic", "kind_of_order_is_decided_in_this_method": false}, "notes_on_the_results": {"notes": ["The remaining notes are on the crystal's structure and ground state.", "The magnetic order is undecided, since the lowest states are too close to rank with confidence.", "The ground state's bands, in r²SCAN, touch or overlap only slightly, and that functional can close a real gap."]}, "run_times": {"this_property": ["HSE06 single point with band energies, 3 runs (22 atoms, 45 k-points, spin-polarised): from 80 s to 98 s (both of those: bands at 7 k-points) on 32 vCPUs (AMD EPYC), summing to 4.6 min.", "PBEsol+U single point, 6 runs (22 atoms, 9 k-points, spin-polarised): 10 to 21 s each on 4 vCPUs (AMD EPYC), summing to 90 s.", "PBEsol+U search for the lowest filling of the orbitals (22 atoms, 9 k-points, spin-polarised, light settings): 9 s on 4 vCPUs (AMD EPYC).", "Together these used 2.6 vCPU-hours."]}}